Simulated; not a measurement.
{"formula": "BaMg2As2", "space_group": "P-3m1", "property": "point defect", "of": {"defect": "Mg on Ba's site"}, "method": {"name": "DD-RSH-CAM supercell at one k-point, with the atoms held where r²SCAN+rVV10 left them after a search in PBEsol, and corrected for its size", "program": "VASP 6.6.1, with our DFT code for the band gap and the permittivities, and pydefect 0.10.1 for the correction", "known_error": "This sort of defect wasn't checked systematically, but donors' levels deeper than 0.1 eV were 0.4 eV from measured ones on average, and anion vacancies' 0.2 eV."}, "notes": ["Charges from +2 to −2 were calculated, in a supercell of 50 atoms whose images lie 10.9 Å apart. There, at one mean-value k-point, away from Γ, VASP relaxed 19 defect structures with PBEsol, and then, with r²SCAN+rVV10, the best at each charge that the defect held. A relaxation stops, often at its first step in the second functional, once it is predicted to gain under 4 meV more in the first or 8 meV in the second, and that gain is counted. One that runs out of steps may have up to 50 meV left. The size correction (after Kumagai and Oba) uses a static permittivity of 13.5 to 15.6 by axis.", "An electron that might trap itself beside it wasn't sought. This Mg has no valence electron left to give once the defect's charge is 0, so at +2 the further holes are on the host's atoms. Only the nearest neighbours are listed, so longer bonds may be left out.", "The remaining notes are on the crystal's structure and ground state.", "The gap in r²SCAN+rVV10 is typically 20 to 30% too narrow, by our tests."], "caution": "Some of these results are doubtful; see the notes after them.", "values": {"host_band_gap_eV": 1.83, "stable_charges": [2, 0], "further_charges_may_be_stable": true, "transition_levels": [{"charges": "+2/0", "above_valence_band_eV": 0.09, "below_conduction_band_eV": 1.74}]}, "structure": {"cell": {"a": 4.47, "c": 7.724}, "sites": [["Ba", "1a", 0, 0, 0], ["Mg", "2d", "1/3", "2/3", 0.3772], ["As", "2d", "1/3", "2/3", 0.7265]], "relaxed_in": "r²SCAN+rVV10", "starting_structure": "a calculated one from the Materials Project"}, "ground_state": {"method": "r²SCAN+rVV10", "program": "our DFT code", "energy_above_hull_meV_per_atom": 0, "magnetic_order": "none"}, "notes_on_the_results": {"notes": ["VASP then ran DD-RSH-CAM on two of the defect's structures and on the perfect cell, with the atoms held. Those are the states that were stable in r²SCAN or might become so, and the hybrid hasn't tested any other charge. The valence-band top is the perfect cell's highest level, moved by r²SCAN's step from its k-point to the true top, and the gap of 1.8 eV is DD-RSH-CAM's by our DFT code. DD-RSH-CAM's share of exact exchange falls from 100% at short range to 13% at long range, which is the inverse of the crystal's electronic permittivity, and is half way between at 0.4 Å.", "As the Fermi level rises through the gap, the defect's charge goes from +2 to 0. (+2/0) lies 0.09 eV above the valence-band top and 1.74 eV below the conduction-band bottom. It takes more than one electron at once, and there the charge +1 lies at most 0.09 eV higher (which is what a free hole adds to the charge of 0), so the size of any negative U isn't known. No negative state was found to be stable in the gap.", "Counting from the valence-band top, the study from r²SCAN+rVV10's energies, in HSE06's gap of 1.7 eV, has no level in the gap.", "At a charge of 0, it has 5 As at 2.86 to 3.30 Å and 4 Mg at 3.62 to 3.92 Å, where Ba had 6 As at 3.34 Å and 6 Mg at 3.89 Å (of which 2 Mg are now 4.13 to 4.16 Å away and 1 As is now 3.75 Å away), and lies 0.4 Å off the site. At a charge of +2, it has 5 As at 2.75 to 2.96 Å and 3 Mg at 3.39 to 3.49 Å, where Ba had 6 As at 3.34 Å and 6 Mg at 3.89 Å (of which 3 Mg are now 4.40 to 4.59 Å away and 1 As is now 4.06 Å away), and lies 0.7 Å off the site, and 2 As atoms have moved 1.0 Å towards the defect's site, and two As have formed a bond of 2.65 Å.", "That near the valence-band top, and at so high a charge, (+2/0) may not lie in the gap at all, given the error of the correction for the cell's size."]}, "run_times": {"this_property": ["Our DFT code, r²SCAN DFPT permittivity and Born charges with their ground state (5 atoms, 144 k-points, 320-point k-mesh for the density and further k-points of its own for the field's response): 47 s on 4 vCPUs (AMD EPYC).", "Our DFT code, RPA@r²SCAN dielectric matrix at one q-point with its ground state (5 atoms, 4 k-points, 1,200 empty bands, 150 eV screening cutoff): 11 s on 16 vCPUs (AMD EPYC).", "Our DFT code, DD-RSH-CAM single point (5 atoms, 144 k-points): 25 s on 16 vCPUs (AMD EPYC).", "Our DFT code, DD-RSH-CAM's screened stand-in single point with band energies (5 atoms, 144 k-points, bands at 1 k-point): 29 s on 16 vCPUs (AMD EPYC).", "Our DFT code, r²SCAN single point, 2 runs (5 atoms): 5 s (75 k-points) and 10 s (375 k-points) on 4 vCPUs (AMD EPYC).", "Our DFT code, r²SCAN single point with band energies, 4 runs (5 atoms): from 6 s (75 k-points, bands at 12 k-points) to 11 s (75 k-points, bands at 68 k-points) on 4 vCPUs (AMD EPYC), summing to 33 s.", "Our DFT code, HSE06 single point with band energies (5 atoms, 144 k-points, bands at 1 k-point): 24 s on 16 vCPUs (AMD EPYC).", "Our DFT code, r²SCAN DFPT Γ-point phonons, permittivity and Born charges with their ground state (5 atoms, 144 k-points, 320-point k-mesh for the density and further k-points of its own for the field's response): 25 s on 16 vCPUs (AMD EPYC).", "pydefect, finite-size charge corrections, 24 runs: 1 to 3 s each on 4 vCPUs, summing to 50 s.", "Its runs, timed or not, include those on the perfect crystal, and the semilocal search for the defect's structures."]}}